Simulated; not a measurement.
{"formula": "La2CoGaO6", "space_group": "R-3", "property": "lattice thermal conductivity", "of": {"temperature_K": 600}, "method": {"name": "the phonons' Boltzmann equation with three-phonon, four-phonon and isotope scattering, and wave-like tunnelling between branches, on forces from r²SCAN+U", "program": "The DFT code, phono3py 4.13 and FourPhonon 1.3, with our own scripts for the force constants", "known_error": "In our test of r²SCAN near 300 K on 7 crystals with such strongly damped phonons, it was typically a factor of 1.4 from the measured value, and mostly too low."}, "notes": ["The crystal is taken as perfectly ordered, and any mixing of its elements on one kind of site, as in a solid solution, would usually lower the conductivity, and greatly if their masses differ widely.", "The conductivity is a mean over directions, for the perfect lattice as it is at 0 K, whether or not that survives to this temperature.", "The force constants were fitted to the forces in 142 randomly displaced supercells, with Born charges found by perturbation theory with r²SCAN+U.", "The strongest bonds set the cubic forces' share, which says little of a loosely held atom.", "The carriers' medians are weighted by the heat that each mode carries, and that of the free path needn't be the product of the other two. These medians follow whichever modes still carry the heat, so more scattering can raise them.", "Branches are counted from the lowest at each wavevector.", "The phonons' mesh has 1,215 wavevectors, and a listed mode's share of the heat is that of all its equivalent wavevectors together. The modes nearest Γ also stand for the longer waves that the mesh misses, so their shares, and those of the lowest frequencies, depend on the mesh. The four-phonon rates are sampled at random, so the lifetime and share of a mode that is scattered mostly that way can be far off.", "Tunnelling between branches is in the conductivity, and is left out of the shares of the heat and of the medians.", "Wavevectors q are in the reciprocal axes of the conventional cell.", "The remaining notes are on the crystal's structure and ground state.", "In a compound of low-spin Fe, Co or Ni without moments, the gap in r²SCAN+U can be too wide as well as too narrow."], "caution": "Some of these results are doubtful; see the notes after them.", "values": {"conductivity_W_per_m_K": 1.9, "conductivity_by_axis_W_per_m_K": {"a": 1.8, "b": 1.8, "c": 2.1}, "isotopically_pure_conductivity_W_per_m_K": 1.9, "conductivity_in_100_nm_grains_W_per_m_K": 1.8, "conductivity_by_axis_within_one_100_nm_grain_W_per_m_K": {"a": 1.7, "b": 1.7, "c": 2.0}, "frequency_below_which_heat_is_carried_in_100_nm_grains_cm-1": {"50%": 105, "90%": 397}, "percent_of_heat_by_the_lowest_three_branches_in_100_nm_grains": 50, "lattice_thermal_diffusivity_mm2_per_s": 0.56, "isochoric_heat_capacity_MJ_per_m3_K": 3.42, "heat_carriers": {"median_free_path_nm": 1.4, "median_speed_km_per_s": 2.5, "median_lifetime_ps": 0.75, "percent_of_heat_capacity_that_carries_half_the_heat": 3.7}, "frequency_below_which_heat_is_carried_cm-1": {"50%": 99, "90%": 390}, "percent_of_heat_by_frequency_cm-1": {"0 to 50": 20, "50 to 100": 31, "100 to 150": 10, "150 to 200": 8, "200 to 250": 9, "250 to 300": 5, "300 to 350": 5, "350 to 400": 4, "400 to 450": 2, "450 to 500": 3, "over 500": 5}, "percent_of_heat_by_branch": {"1": 19, "2": 25, "3": 9, "4": 3, "5": 2, "6": 3, "7 to 30": 40}, "modes_that_carry_the_most_heat": [{"branch": 2, "at": "q = (1/9, 0, 0)", "equivalent_wavevectors": 6, "frequency_cm-1": 29, "speed_km_per_s": 3.9, "lifetime_ps": 5.2, "percent_of_heat": 2.5}, {"branch": 1, "at": "q = (1/9, 0, 0)", "equivalent_wavevectors": 6, "frequency_cm-1": 24, "speed_km_per_s": 3.8, "lifetime_ps": 5.4, "percent_of_heat": 2.4}, {"branch": 2, "at": "q = (0, 1/9, 1/5)", "equivalent_wavevectors": 6, "frequency_cm-1": 35, "speed_km_per_s": 3.5, "lifetime_ps": 6.2, "percent_of_heat": 1.9}, {"branch": 1, "at": "q = (0, 1/9, 1/5)", "equivalent_wavevectors": 6, "frequency_cm-1": 34, "speed_km_per_s": 3.6, "lifetime_ps": 4.8, "percent_of_heat": 1.5}, {"branch": 1, "at": "q = (1/9, 0, 1/5)", "equivalent_wavevectors": 6, "frequency_cm-1": 28, "speed_km_per_s": 3.5, "lifetime_ps": 3.9, "percent_of_heat": 1.2}, {"branch": 2, "at": "q = (1/9, 0, 1/5)", "equivalent_wavevectors": 6, "frequency_cm-1": 33, "speed_km_per_s": 3.5, "lifetime_ps": 3.9, "percent_of_heat": 1.2}, {"branch": 2, "at": "q = (0, 1/9, 2/5)", "equivalent_wavevectors": 6, "frequency_cm-1": 48, "speed_km_per_s": 3.4, "lifetime_ps": 5.0, "percent_of_heat": 1.1}, {"branch": 3, "at": "q = (1/9, 0, 1/5)", "equivalent_wavevectors": 6, "frequency_cm-1": 61, "speed_km_per_s": 6.2, "lifetime_ps": 1.2, "percent_of_heat": 1.1}], "heat_capacity_weighted_anharmonic_linewidth_percent_of_frequency": 6.9, "cubic_forces_at_classical_thermal_displacements_percent_of_harmonic": 21, "four_phonon_percent_of_heat_carrying_phonons_scattering": 23, "tunnelling_percent_of_conductivity": 36}, "structure": {"cell": {"a": 5.466, "c": 13.174}, "sites": [["La", "6c", 0, 0, 0.2495], ["Co", "3a", 0, 0, 0], ["Ga", "3b", 0, 0, 0.5], ["O", "18f", 0.0041, 0.4488, 0.7493]], "relaxed_in": "r²SCAN+U (U = 2.3 eV on Co)", "starting_structure": "a calculated one from the Materials Project"}, "ground_state": {"method": "r²SCAN+U", "program": "dft", "energy_above_hull_meV_per_atom": 0, "magnetic_order": "none"}, "notes_on_the_results": {"notes": ["The conductivity would be 25% higher without four-phonon scattering, and 1% lower in the relaxation-time approximation.", "Our own correction for the longest sound waves, which phono3py's mesh samples poorly, gives 4% of the conductivity.", "The grains' walls are taken to scatter every phonon. The conductivity in grains includes 0.69 W/(m K) of tunnelling, which was calculated again with the walls' scattering added to the modes' widths. The values by axis within one grain include tunnelling.", "Tunnelling isn't calculated again for the mean values without four-phonon scattering and with one isotope of each element, but is held at 0.69 W/(m K).", "By the fitted force constants, the lowest optical mode at Γ is 54 cm⁻¹, with 88% of its kinetic energy on O and 12% on La; and the lowest mode of the waves that double the cell, at q = (0, 1/2, 1), is 71 cm⁻¹, with 72% of its kinetic energy on La and 28% on O. A mode can be low because its atoms are heavy, so these shares needn't show which atom is held most loosely.", "At 600 K its phonons are strongly damped. Heat then also shifts their frequencies, which is left out, and can change the value by a third or more.", "A separate calculation of its harmonic spectrum, by frozen waves, found no imaginary mode at its own wavevectors."]}, "run_times": {"this_property": ["Drawing of randomly displaced supercells: 2 s on 4 vCPUs (AMD EPYC).", "r²SCAN+U single point, 144 runs: from 13 s (30 atoms, 12 k-points) to 37 s (50 atoms, 9 k-points) on 4 vCPUs (AMD EPYC), summing to 51 min.", "r²SCAN+U single point, 2 runs (50 atoms, 16 k-points): 14 to 18 s each on 16 vCPUs (AMD EPYC).", "r²SCAN+U DFPT permittivity and Born charges with their ground state (10 atoms, 5×5×5 k-mesh, further k-points of its own for the field's response): 22 s on 16 vCPUs (AMD EPYC).", "phono3py and FourPhonon, phonon Boltzmann transport with three-phonon scattering and randomly sampled four-phonon processes, after a fit of force constants to given forces (10 atoms, 1,215 three-phonon q-points): 3.8 min on 16 vCPUs (Intel Xeon).", "Together these used 4.6 vCPU-hours."]}}